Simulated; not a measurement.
{"formula": "CsRbTl2Te2", "space_group": "P-3m1", "property": "band gap", "method": {"name": "HSE06, without phonons or spin–orbit coupling, but for the values that name the coupling", "program": "dft", "known_error": "In our tests on 56 compounds of Tl, Pb or Bi, HSE06 without spin–orbit coupling missed the measured gap by 0.5 eV on average, and was usually too wide."}, "notes": ["HSE06's band edges were sought on its k-mesh, at points where the ground state's bands lie at or near their edges, and where its own levels pointed to a narrower gap. So a place that symmetry doesn't fix is usually taken from those bands, and is only rough.", "The change that spin–orbit coupling makes to the gap is from HSE06 made self-consistent with it.", "In our tests on 16 gaps under 4 eV, HSE06 with the coupling was 0.2 eV narrower than measured on average, and it can be 1 eV narrower in an ionic crystal.", "Coordinates of k are in the reciprocal axes of the conventional cell."], "structure": {"cell": {"a": 5.851, "c": 7.861}, "sites": [["Cs", "1a", 0, 0, 0], ["Rb", "1b", 0, 0, 0.5], ["Tl", "2d", "1/3", "2/3", 0.2967], ["Te", "2d", "1/3", "2/3", 0.7202]], "relaxed_in": "r²SCAN+rVV10", "starting_structure": "a calculated one from the Alexandria database"}, "values": {"band_gap_eV": 1.78, "gap_type": "indirect", "valence_top_at": "near k = (0.34, 0.3, 0.5)", "conduction_bottom_at": "near k = (0.17, 0.17, 0)", "least_direct_gap_eV": 2.26, "least_direct_gap_at": "near k = (0.32, 0.31, 0.5)", "band_gap_with_spin_orbit_eV": 1.44, "least_direct_gap_with_spin_orbit_eV": 1.62}, "ground_state": {"method": "r²SCAN+rVV10", "program": "dft", "energy_above_hull_meV_per_atom": 25, "band_gap_eV": 1.57, "band_gap_with_spin_orbit_eV": 1.23, "magnetic_order": "none"}, "run_times": {"this_property": ["HSE06 single point with band energies, 2 runs (6 atoms): 6 s (18 k-points, bands at 3 k-points) and 16 s (48 k-points, bands at 9 k-points) on 16 vCPUs (AMD EPYC).", "HSE06+SOC single point with band energies (6 atoms, 18 k-points, bands at 3 k-points): 76 s on 16 vCPUs (Intel Xeon).", "Together these used 26 vCPU-minutes."]}}